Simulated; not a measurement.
{"formula": "NiTiO3", "space_group": "R-3", "property": "relaxed structure and ground state", "method": {"name": "rVV10", "program": "VASP 6.6.1", "in_general": "The crystal is relaxed with density functional theory in VASP, a plane-wave PAW code, using rVV10, a nonlocal van der Waals functional, with spin. DFT starts from a learned potential's guess (PET-MAD or PET-OMat) where that lies near the starting structure, and from the starting structure too where the guess goes far. A few collinear magnetic orders are tried wherever a moment survives, and the relaxation keeps the starting symmetry unless such an order lowers it. All this is at 0 K, for perfectly ordered crystals, without zero-point energy, spin–orbit coupling or a Hubbard U. VASP gives the energies, forces and stresses, and our own optimiser moves the atoms and the cell, with the stress corrected for the finite cutoff.", "caveats": ["This functional's exchange is a GGA's, which makes a magnetic insulator's gap far too narrow, or closes it. In our test rev-vdW-DF2 gave NiCl₂ 1.0 eV, where HSE06 gave 4.2."]}, "notes": ["This functional's exchange is a GGA's, which makes a magnetic insulator's gap far too narrow, or closes it. In our test rev-vdW-DF2 gave NiCl₂ 1.0 eV, where HSE06 gave 4.2."], "values": {"volume_Å3_per_atom": 10.35, "density_g_per_cm3": 4.96, "formation_energy_eV_per_atom": -2.292, "band_gap_eV": 1.32, "least_direct_gap_eV": 1.35, "magnetic_order": "antiferromagnetic", "net_spin_moment_μB_per_formula_unit": 0.0, "largest_atomic_spin_moment_μB": 1.5}, "structure": {"cell": {"a": 5.084, "c": 13.871}, "sites": [["Ni", "6c", 0, 0, 0.1507], ["Ti", "6c", 0, 0, 0.3574], ["O", "18f", 0.0129, 0.6981, 0.2527]], "relaxed_in": "rVV10", "starting_structure": "a measured one from the Crystallography Open Database", "before_relaxation": {"space_group": "R-3", "cell": {"a": 5.032, "c": 13.792}, "sites": [["Ni", "6c", 0, 0, 0.1494], ["Ti", "6c", 0, 0, 0.3555], ["O", "18f", 0.0178, 0.7027, 0.2545]]}}, "measured": ["Measured at an unlisted temperature: a = 5.032 Å and c = 13.792 Å (Liferovich and Mitchell, Physics and Chemistry of Minerals, 2005; COD 9007389). The relaxed volume is 2.7% larger. In the measured cell, the relaxed fractional coordinates put every atom within 0.04 Å of its measured place."], "notes_on_the_results": {"notes": ["Relaxed NiTiO₃: space group R-3, 10 atoms in the primitive cell, 10.35 Å³ per atom, 4.96 g/cm³", "Neighbours: Ni has 6 O (3 at 2.05 and 3 at 2.11 Å) [NiO₆ octahedron, angles 80 to 99°]. Ti has 6 O (3 at 1.89 and 3 at 2.14 Å) [TiO₆ octahedron, uneven bonds, angles 79 to 104°]. O has 2 Ti at 1.89 and 2.14 Å and 2 Ni at 2.05 and 2.11 Å. The shortest Ni–Ti distance is 2.87 Å, Ni–Ni 2.97 Å and Ti–Ti 3.01 Å.", "Formation energy: −2.292 eV per atom, from ferromagnetic fcc Ni (space group Fm-3m), hcp Ti (space group P6_3/mmc) and O₂ molecules.", "Magnetism: antiferromagnetic, with no net moment. Spins are opposed in all of the Ni–Ni pairs at 2.97 Å and in all at 4.18 Å. The spins form alternating (012) layers, 1.5 to 2.2 Å apart. The moments within atomic spheres, whose radii are about 0.4 of each atom's shortest bond and so grow with it, are Ni ±1.50 μB.", "This is the lowest state found from nine collinear starts. On the structure relaxed from parallel spins, rougher runs with fewer k-points give the states these energies in meV per Ni, by the share of Ni–Ni pairs that are opposed: this order (all at 2.97 Å and all at 4.16 Å), −11.6; all at 2.97 Å and none at 4.16 Å, −11.3; none at 2.97 Å and all at 4.16 Å, −11.3; 2/3 at 2.97 Å and none at 4.16 Å, −9.7; parallel, 0. With each relaxed and with the full k-points, this state lies 12.3 meV per Ni below parallel spins. The list leaves out further states, from −7.6 up.", "Band gap (rVV10): 1.32 eV, indirect, from a point near k = (0.16, 0.36, 0.61) to the zone-boundary point k = (0, 0.5, 1). At their nearest, the two edges' k-points lie 0.28 Å⁻¹ apart. The least direct gap is 1.35 eV, at the zone-boundary point k = (0, 0.5, 1). Here k is in the reciprocal axes of the conventional cell."]}, "run_times": {"this_calculation": ["VASP, rVV10 single point, 7 runs (10 atoms): from 35 s (50 k-points, spin-polarised, light settings) to 2.8 min (6×6×6 k-mesh, spin-polarised) on 16 vCPUs, summing to 9.4 min.", "VASP, rVV10 single point, 6 runs (20 atoms, spin-polarised, light settings): from 48 s (25 k-points) to 2.5 min (32 k-points) on 32 vCPUs, summing to 11 min.", "The learned potential PET-OMat, finite-difference Hessian to precondition DFT's relaxation, 2 runs (10 atoms): 9 s each on 4 vCPUs (AMD EPYC).", "VASP, rVV10 relaxation, 2 runs (10 atoms, 4×4×4 k-mesh, spin-polarised): 2.8 min (3 steps) and 2.9 min (4 steps) on 16 vCPUs (AMD EPYC).", "VASP, rVV10 single point with band energies (10 atoms, 6×6×6 k-mesh, bands at 113 k-points, spin-polarised): 5.0 min on 16 vCPUs (AMD EPYC).", "Together these used 11 vCPU-hours."]}}